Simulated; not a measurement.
{"formula": "TiSnS2", "space_group": "R-3m", "property": "optical response and colour of a metal", "method": {"name": "r²SCAN", "program": "dft", "known_error": "In our tests on 21 metals, its reflectance near 633 nm missed the measured one by 4 percentage points in the median, but by 19 to 28 in copper, TiN and AuAl₂, and in an earlier test by 38 in VN."}, "notes": ["The spectrum is that of independent particles, without local fields or spin–orbit coupling. The free electrons' damping isn't calculated, but taken as 0.1 eV. The transitions between bands are smeared by 0.1 eV, and their lifetimes, which would smooth peaks and dips, are left out.", "The lowest plasmon is taken as the first energy at which ε₁ rises through zero with an ε₂ under 2, or under 5 if that zero is sharp. The strongest peak of energy loss can lie far higher."], "structure": {"cell": {"a": 3.397, "c": 25.475}, "sites": [["Ti", "3a", 0, 0, 0], ["Sn", "3b", 0, 0, 0.5], ["S", "6c", 0, 0, 0.3897]], "relaxed_in": "r²SCAN", "starting_structure": "a calculated one from the Alexandria database"}, "values": {"unscreened_plasma_energy_of_free_electrons_eV": 5.17, "least_unscreened_plasma_energy_over_polarisations_eV": 3.56, "polarisation_of_plasmon_and_onset": "across c", "lowest_plasmon_eV": 7.68, "interband_onset_eV": null, "reflectance_percent": {"450 nm": 45, "550 nm": 55, "633 nm": 54, "650 nm": 53}, "permittivity_at_633_nm": {"ε1": -4.5, "ε2": 9.6}, "interband_ε2": {"0.5 eV": 24, "0.75 eV": 31, "1 eV": 21, "1.25 eV": 16, "1.5 eV": 14, "2 eV": 8.9, "3 eV": 5.5, "5 eV": 9.2}, "plasmonic_quality_−ε1/ε2_at_633_nm": 0.47, "colour_CIELAB": {"L*": 78, "a*": -3, "b*": 9, "C*": 9}, "sunlight_absorbed_by_an_opaque_piece_percent": 43, "daylight_through_a_10_nm_film_percent": 39, "width_of_hyperbolic_range_eV": 0.19, "absorption_of_a_small_sphere_in_water_um2_per_um3": {"400 to 700 nm": 27, "700 to 1350 nm": 7.2}, "mean_interband_ε2_from_800_to_2500_nm": 22}, "ground_state": {"method": "r²SCAN", "program": "dft", "energy_above_hull_meV_per_atom": 35, "magnetic_order": "none"}, "notes_on_the_results": {"notes": ["A reflectance is a flat surface's at normal incidence, and the colour is that of its mirror reflection in daylight. They and ε are means over polarisations. The film is free-standing, and the sunlight is AM1.5G. The sphere is far smaller than the wavelength, and a value for a range is a mean over photon energy.", "The crystal is so anisotropic that the film is calculated from the whole tensor of ε, and not from its mean. The film's value is the daylight that passes through flat grains which are much wider than the wavelength, averaged over all their orientations, for unpolarised light that falls face on. A single crystal 10 nm thick would pass 33 to 45%, depending on its orientation. A film whose grains are far smaller than its thickness would pass 40%, by Bruggeman's effective medium. We haven't tested either model of the grains against a measured film, and grains of a size between them can give a value outside both.", "The free electrons' plasma energy is 5.17 eV (5.8 across c and 3.6 along c). The plasmon is given for light polarised across c, where the crystal conducts best. That polarisation's ε₁ first rises through zero at 3.22 eV, but with an ε₂ of 4.6 that is too damped to count as a plasmon. With such a loss a zero counts only if its width is under a fifth of its energy, and this one's width is 1.33 eV. The lowest zero that is sharp, or has little loss, is the plasmon at 7.68 eV. By axis, the lowest plasmons are: 7.68 eV (a zero at 3.22 eV is too damped) across c and none under 8 eV (a zero at 1.17 eV is too damped) along c.", "Up to 8 eV, the mean ε₂ of the transitions between bands has local peaks of 31 at 0.7 eV and 10 at 4.6 eV. For light polarised across c, the ε₂ of the transitions between bands is already over 1 at 0.3 eV, the lowest energy that is looked at, so no onset is given. A clear window, in which it stays under 1 just above the plasmon, is looked for only where the plasmon lies under 5 eV.", "At 633 nm, by axis, ε is −11 + 12i across c and 7.9 + 4.1i along c. Depending on the polarisation, it reflects 67% across c and 26% along c, a contrast of 41 points.", "Between 0.5 and 5 eV, a small sphere of it in water absorbs with its most prominent peak at 2.96 eV, where its cross-section for each volume is 45 μm² per μm³ and ε is −2.1 + 4.7i for the polarisation that absorbs most. The sphere's plasmon needs ε₁ near −3.5 and a small ε₂.", "From 2.12 eV to 2.31 eV the crystal is hyperbolic: ε₁ is negative for one polarisation and positive for another, and in both larger in size than ε₂. The loss matters least at 2.20 eV, where ε is −9.1 + 8.4i across c and 9.6 + 5.9i along c. Its lower end is set by the negative ε₁, and just beyond it ε is −10 + 10i across c. Its upper end is set by the negative ε₁, and just beyond it ε is −7.2 + 7.2i across c."]}, "run_times": {"this_property": ["r²SCAN single point with independent-particle optics (4 atoms, 784 k-points, 50 bands, k·p interpolation between the k-points): 36 s on 4 vCPUs (AMD EPYC)."]}}